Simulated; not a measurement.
{"series": "A free film of polar orthorhombic (Pca2₁) HfO2 with (101) faces, at its crystal's own lattice, with 1 × (OH⁻ added on the polarisation's positive face and H⁺ added on its negative one) in the cell", "what_changes": "the thickness", "about": "These values are gathered from the members' own records, and the series may have further members that aren't given here. A pair of members is compared in the methods that have both. The methods disagree on it if two put it in opposite orders, each by more than any stated margin, and it's otherwise too close to tell if one is within that margin. Signs are counted likewise. A percentage is null where the mean size is within the margin. Agreement between methods doesn't show that they're right.", "quantities": [{"quantity": "the mean surface energy of its two faces, against free H2O at 0 K, in J/m²", "methods_and_checks": ["Single points, in VASP unless another code is named, on r²SCAN+rVV10 structures that the learned potential PET-MAD searched, at 0 K with static nuclei. One-shot HSE06 is HSE06's energy and levels on r²SCAN+rVV10's orbitals, without self-consistency. It hasn't been checked against measurements. A search with twice the effort, from another seed, found a lower form, by over 0.02 J/m², in 3 of 34 films with an ending or moved ions that keep their phase. The largest gain was 0.09 J/m², or 8% of their mean surface energy. The records give the forms so found, but a film with no such start may have missed as much."], "members": [{"member": "4 layers", "note": "The bare film that its change counts from is only metastable, 0.19 J/m² over one that has left the phase, in r²SCAN+rVV10.", "r²SCAN+rVV10": 1.517, "r²SCAN": 1.307, "PBEsol": 1.221, "LDA": 1.378, "one-shot HSE06": 1.22, "HSE06": 1.216}, {"member": "6 layers", "note": "The bare film that its change counts from is only metastable, 0.08 J/m² over one that has left the phase, in r²SCAN+rVV10.", "r²SCAN+rVV10": 1.553, "r²SCAN": 1.337, "PBEsol": 1.252, "LDA": 1.414, "one-shot HSE06": 1.253, "HSE06": 1.249}, {"member": "8 layers", "note": "The bare film that its change counts from is only metastable, 0.27 J/m² over one that has left the phase, in r²SCAN+rVV10.", "r²SCAN+rVV10": 1.552, "r²SCAN": 1.335, "PBEsol": 1.249, "LDA": 1.411, "one-shot HSE06": 1.252, "HSE06": 1.247}, {"member": "12 layers", "note": "The bare film that its change counts from is only metastable, 0.42 J/m² over one that has left the phase, in r²SCAN+rVV10.", "r²SCAN+rVV10": 1.553, "r²SCAN": 1.337, "PBEsol": 1.249, "LDA": 1.41, "one-shot HSE06": 1.255}], "agreement": {"margin": 0.02, "all methods": {"on_each_member's_sign": {"agree": 4, "disagree": 0}, "on_each_pair's_order": {"agree": 3, "disagree": 0, "too_close_to_tell": 3}}, "r²SCAN against r²SCAN+rVV10": {"on_each_member's_sign": {"agree": 4, "disagree": 0}, "on_each_pair's_order": {"agree": 3, "disagree": 0, "too_close_to_tell": 3}, "mean_difference": -0.215, "mean_absolute_difference_as_percent_of_the_mean_size": 13.9, "mean_absolute_difference_in_changes_between_members_as_percent_of_their_mean_size": null}, "PBEsol against r²SCAN+rVV10": {"on_each_member's_sign": {"agree": 4, "disagree": 0}, "on_each_pair's_order": {"agree": 3, "disagree": 0, "too_close_to_tell": 3}, "mean_difference": -0.301, "mean_absolute_difference_as_percent_of_the_mean_size": 19.5, "mean_absolute_difference_in_changes_between_members_as_percent_of_their_mean_size": null}, "LDA against r²SCAN+rVV10": {"on_each_member's_sign": {"agree": 4, "disagree": 0}, "on_each_pair's_order": {"agree": 3, "disagree": 0, "too_close_to_tell": 3}, "mean_difference": -0.141, "mean_absolute_difference_as_percent_of_the_mean_size": 9.1, "mean_absolute_difference_in_changes_between_members_as_percent_of_their_mean_size": null}, "one-shot HSE06 against r²SCAN+rVV10": {"on_each_member's_sign": {"agree": 4, "disagree": 0}, "on_each_pair's_order": {"agree": 3, "disagree": 0, "too_close_to_tell": 3}, "mean_difference": -0.299, "mean_absolute_difference_as_percent_of_the_mean_size": 19.4, "mean_absolute_difference_in_changes_between_members_as_percent_of_their_mean_size": null}, "HSE06 against r²SCAN+rVV10": {"on_each_member's_sign": {"agree": 3, "disagree": 0}, "on_each_pair's_order": {"agree": 2, "disagree": 0, "too_close_to_tell": 1}, "mean_difference": -0.303, "mean_absolute_difference_as_percent_of_the_mean_size": 19.7, "mean_absolute_difference_in_changes_between_members_as_percent_of_their_mean_size": 11.1}}}, {"quantity": "the film's energy over the compound's usual crystal, against free H2O at 0 K, in meV per cation", "methods_and_checks": ["Single points, in VASP unless another code is named, on r²SCAN+rVV10 structures that the learned potential PET-MAD searched, at 0 K with static nuclei. One-shot HSE06 is HSE06's energy and levels on r²SCAN+rVV10's orbitals, without self-consistency. It hasn't been checked against measurements. A search with twice the effort, from another seed, found a lower form, by over 0.02 J/m², in 3 of 34 films with an ending or moved ions that keep their phase. The largest gain was 0.09 J/m², or 8% of their mean surface energy. The records give the forms so found, but a film with no such start may have missed as much."], "members": [{"member": "4 layers", "note": "The bare film that its change counts from is only metastable, 0.19 J/m² over one that has left the phase, in r²SCAN+rVV10.", "r²SCAN+rVV10": 906.5, "r²SCAN": 804.2, "PBEsol": 753.5, "LDA": 831.2, "one-shot HSE06": 764.9, "HSE06": 762.9}, {"member": "6 layers", "note": "The bare film that its change counts from is only metastable, 0.08 J/m² over one that has left the phase, in r²SCAN+rVV10.", "r²SCAN+rVV10": 632.7, "r²SCAN": 568.0, "PBEsol": 533.9, "LDA": 584.0, "one-shot HSE06": 546.3, "HSE06": 545.2}, {"member": "8 layers", "note": "The bare film that its change counts from is only metastable, 0.27 J/m² over one that has left the phase, in r²SCAN+rVV10.", "r²SCAN+rVV10": 485.4, "r²SCAN": 440.9, "PBEsol": 414.6, "LDA": 449.2, "one-shot HSE06": 427.3, "HSE06": 426.7}, {"member": "12 layers", "note": "The bare film that its change counts from is only metastable, 0.42 J/m² over one that has left the phase, in r²SCAN+rVV10.", "r²SCAN+rVV10": 338.8, "r²SCAN": 314.7, "PBEsol": 296.5, "LDA": 315.5, "one-shot HSE06": 309.5}], "agreement": {"margin": 3.0, "all methods": {"on_each_member's_sign": {"agree": 4, "disagree": 0}, "on_each_pair's_order": {"agree": 6, "disagree": 0}}, "r²SCAN against r²SCAN+rVV10": {"on_each_member's_sign": {"agree": 4, "disagree": 0}, "on_each_pair's_order": {"agree": 6, "disagree": 0}, "mean_difference": -58.9, "mean_absolute_difference_as_percent_of_the_mean_size": 10.0, "mean_absolute_difference_in_changes_between_members_as_percent_of_their_mean_size": 13.8}, "PBEsol against r²SCAN+rVV10": {"on_each_member's_sign": {"agree": 4, "disagree": 0}, "on_each_pair's_order": {"agree": 6, "disagree": 0}, "mean_difference": -91.2, "mean_absolute_difference_as_percent_of_the_mean_size": 15.4, "mean_absolute_difference_in_changes_between_members_as_percent_of_their_mean_size": 19.5}, "LDA against r²SCAN+rVV10": {"on_each_member's_sign": {"agree": 4, "disagree": 0}, "on_each_pair's_order": {"agree": 6, "disagree": 0}, "mean_difference": -45.9, "mean_absolute_difference_as_percent_of_the_mean_size": 7.8, "mean_absolute_difference_in_changes_between_members_as_percent_of_their_mean_size": 9.1}, "one-shot HSE06 against r²SCAN+rVV10": {"on_each_member's_sign": {"agree": 4, "disagree": 0}, "on_each_pair's_order": {"agree": 6, "disagree": 0}, "mean_difference": -78.9, "mean_absolute_difference_as_percent_of_the_mean_size": 13.3, "mean_absolute_difference_in_changes_between_members_as_percent_of_their_mean_size": 19.7}, "HSE06 against r²SCAN+rVV10": {"on_each_member's_sign": {"agree": 3, "disagree": 0}, "on_each_pair's_order": {"agree": 3, "disagree": 0}, "mean_difference": -96.6, "mean_absolute_difference_as_percent_of_the_mean_size": 14.3, "mean_absolute_difference_in_changes_between_members_as_percent_of_their_mean_size": 20.2}}}, {"quantity": "the film's gap, in eV", "methods_and_checks": ["Single points, in VASP unless another code is named, on r²SCAN+rVV10 structures that the learned potential PET-MAD searched, at 0 K with static nuclei. One-shot HSE06 is HSE06's energy and levels on r²SCAN+rVV10's orbitals, without self-consistency. The crystals' ionisation energies in HSE06, one-shot or self-consistent, against 9 from photoemission on oxides and GaN: 7% off on average (our mark is 10%), and 3 are too large in size; the changes between them are 71% off (mark 50%), and 24 of 27 go the right way. This missed our marks. A search with twice the effort, from another seed, found a lower form, by over 0.02 J/m², in 3 of 34 films with an ending or moved ions that keep their phase. The largest gain was 0.09 J/m², or 8% of their mean surface energy. The records give the forms so found, but a film with no such start may have missed as much. With hydrogen on the faces, the levels depend on which of several nearly tied arrangements is lowest. In 33 of our first 94 watered films with several forms, those within 0.1 eV of each other differed by over 0.5 eV in the vacuum's step, and by up to 1.9 eV, or 30% of an ionisation energy. One-shot gaps are wider than self-consistent ones by 10% in TiO2, 32% in CeO2, and within 5% of them in our other compounds that had both."], "members": [{"member": "4 layers", "note": "The bare film that its change counts from is only metastable, 0.19 J/m² over one that has left the phase, in r²SCAN+rVV10.", "r²SCAN+rVV10": 4.48, "one-shot HSE06": 5.53, "HSE06": 5.39}, {"member": "6 layers", "note": "The bare film that its change counts from is only metastable, 0.08 J/m² over one that has left the phase, in r²SCAN+rVV10.", "r²SCAN+rVV10": 4.42, "one-shot HSE06": 5.44, "HSE06": 5.3}, {"member": "8 layers", "note": "The bare film that its change counts from is only metastable, 0.27 J/m² over one that has left the phase, in r²SCAN+rVV10.", "r²SCAN+rVV10": 4.43, "one-shot HSE06": 5.44, "HSE06": 5.29}, {"member": "12 layers", "note": "The bare film that its change counts from is only metastable, 0.42 J/m² over one that has left the phase, in r²SCAN+rVV10.", "r²SCAN+rVV10": 4.27, "one-shot HSE06": 5.27}], "agreement": {"margin": 0.05, "all methods": {"on_each_member's_sign": {"agree": 4, "disagree": 0}, "on_each_pair's_order": {"agree": 4, "disagree": 0, "too_close_to_tell": 2}}, "one-shot HSE06 against r²SCAN+rVV10": {"on_each_member's_sign": {"agree": 4, "disagree": 0}, "on_each_pair's_order": {"agree": 4, "disagree": 0, "too_close_to_tell": 2}, "mean_difference": 1.02, "mean_absolute_difference_as_percent_of_the_mean_size": 23.2, "mean_absolute_difference_in_changes_between_members_as_percent_of_their_mean_size": 25.0}, "HSE06 against r²SCAN+rVV10": {"on_each_member's_sign": {"agree": 3, "disagree": 0}, "on_each_pair's_order": {"agree": 1, "disagree": 0, "too_close_to_tell": 2}, "mean_difference": 0.883, "mean_absolute_difference_as_percent_of_the_mean_size": 19.9, "mean_absolute_difference_in_changes_between_members_as_percent_of_their_mean_size": null}}}, {"quantity": "the crystal's ionisation energy through the film's faces, as their mean, in eV", "methods_and_checks": ["Single points, in VASP unless another code is named, on r²SCAN+rVV10 structures that the learned potential PET-MAD searched, at 0 K with static nuclei. One-shot HSE06 is HSE06's energy and levels on r²SCAN+rVV10's orbitals, without self-consistency. The crystals' ionisation energies in HSE06, one-shot or self-consistent, against 9 from photoemission on oxides and GaN: 7% off on average (our mark is 10%), and 3 are too large in size; the changes between them are 71% off (mark 50%), and 24 of 27 go the right way. This missed our marks. A search with twice the effort, from another seed, found a lower form, by over 0.02 J/m², in 3 of 34 films with an ending or moved ions that keep their phase. The largest gain was 0.09 J/m², or 8% of their mean surface energy. The records give the forms so found, but a film with no such start may have missed as much. With hydrogen on the faces, the levels depend on which of several nearly tied arrangements is lowest. In 33 of our first 94 watered films with several forms, those within 0.1 eV of each other differed by over 0.5 eV in the vacuum's step, and by up to 1.9 eV, or 30% of an ionisation energy. One-shot gaps are wider than self-consistent ones by 10% in TiO2, 32% in CeO2, and within 5% of them in our other compounds that had both."], "members": [{"member": "4 layers", "note": "The bare film that its change counts from is only metastable, 0.19 J/m² over one that has left the phase, in r²SCAN+rVV10.", "r²SCAN+rVV10": 6.52, "one-shot HSE06": 7.27, "HSE06": 7.21}, {"member": "6 layers", "note": "The bare film that its change counts from is only metastable, 0.08 J/m² over one that has left the phase, in r²SCAN+rVV10.", "r²SCAN+rVV10": 6.32, "one-shot HSE06": 7.07, "HSE06": 7.0}, {"member": "8 layers", "note": "The bare film that its change counts from is only metastable, 0.27 J/m² over one that has left the phase, in r²SCAN+rVV10.", "r²SCAN+rVV10": 6.26, "one-shot HSE06": 7.02, "HSE06": 6.94}, {"member": "12 layers", "note": "The bare film that its change counts from is only metastable, 0.42 J/m² over one that has left the phase, in r²SCAN+rVV10.", "r²SCAN+rVV10": 6.18, "one-shot HSE06": 6.93}], "agreement": {"margin": 0.05, "all methods": {"on_each_member's_sign": {"agree": 4, "disagree": 0}, "on_each_pair's_order": {"agree": 5, "disagree": 0, "too_close_to_tell": 1}}, "one-shot HSE06 against r²SCAN+rVV10": {"on_each_member's_sign": {"agree": 4, "disagree": 0}, "on_each_pair's_order": {"agree": 5, "disagree": 0, "too_close_to_tell": 1}, "mean_difference": 0.752, "mean_absolute_difference_as_percent_of_the_mean_size": 11.9, "mean_absolute_difference_in_changes_between_members_as_percent_of_their_mean_size": 2.8}, "HSE06 against r²SCAN+rVV10": {"on_each_member's_sign": {"agree": 3, "disagree": 0}, "on_each_pair's_order": {"agree": 3, "disagree": 0}, "mean_difference": 0.683, "mean_absolute_difference_as_percent_of_the_mean_size": 10.7, "mean_absolute_difference_in_changes_between_members_as_percent_of_their_mean_size": 3.8}}}, {"quantity": "the energy of the change from the bare film, against free H2O at 0 K, in eV for each pair of charges", "methods_and_checks": ["Single points, in VASP unless another code is named, on r²SCAN+rVV10 structures that the learned potential PET-MAD searched, at 0 K with static nuclei. One-shot HSE06 is HSE06's energy and levels on r²SCAN+rVV10's orbitals, without self-consistency. It hasn't been checked against measurements. A search with twice the effort, from another seed, found a lower form, by over 0.02 J/m², in 3 of 34 films with an ending or moved ions that keep their phase. The largest gain was 0.09 J/m², or 8% of their mean surface energy. The records give the forms so found, but a film with no such start may have missed as much."], "members": [{"member": "4 layers", "note": "The bare film that its change counts from is only metastable, 0.19 J/m² over one that has left the phase, in r²SCAN+rVV10.", "r²SCAN+rVV10": -3.077, "r²SCAN": -2.902, "PBEsol": -2.665, "LDA": -2.913, "one-shot HSE06": -2.599, "HSE06": -2.587}, {"member": "6 layers", "note": "The bare film that its change counts from is only metastable, 0.08 J/m² over one that has left the phase, in r²SCAN+rVV10.", "r²SCAN+rVV10": -3.593, "r²SCAN": -3.39, "PBEsol": -3.175, "LDA": -3.542, "one-shot HSE06": -3.089, "HSE06": -3.076}, {"member": "8 layers", "note": "The bare film that its change counts from is only metastable, 0.27 J/m² over one that has left the phase, in r²SCAN+rVV10.", "r²SCAN+rVV10": -3.717, "r²SCAN": -3.466, "PBEsol": -3.276, "LDA": -3.613, "one-shot HSE06": -3.087, "HSE06": -3.07}, {"member": "12 layers", "note": "The bare film that its change counts from is only metastable, 0.42 J/m² over one that has left the phase, in r²SCAN+rVV10.", "r²SCAN+rVV10": -4.387, "r²SCAN": -4.071, "PBEsol": -3.91, "LDA": -4.325, "one-shot HSE06": -3.622}], "agreement": {"margin": 0.03, "all methods": {"on_each_member's_sign": {"agree": 4, "disagree": 0}, "on_each_pair's_order": {"agree": 5, "disagree": 0, "too_close_to_tell": 1}}, "r²SCAN against r²SCAN+rVV10": {"on_each_member's_sign": {"agree": 4, "disagree": 0}, "on_each_pair's_order": {"agree": 6, "disagree": 0}, "mean_difference": 0.236, "mean_absolute_difference_as_percent_of_the_mean_size": 6.4, "mean_absolute_difference_in_changes_between_members_as_percent_of_their_mean_size": 11.6}, "PBEsol against r²SCAN+rVV10": {"on_each_member's_sign": {"agree": 4, "disagree": 0}, "on_each_pair's_order": {"agree": 6, "disagree": 0}, "mean_difference": 0.437, "mean_absolute_difference_as_percent_of_the_mean_size": 11.8, "mean_absolute_difference_in_changes_between_members_as_percent_of_their_mean_size": 5.4}, "LDA against r²SCAN+rVV10": {"on_each_member's_sign": {"agree": 4, "disagree": 0}, "on_each_pair's_order": {"agree": 6, "disagree": 0}, "mean_difference": 0.0952, "mean_absolute_difference_as_percent_of_the_mean_size": 2.6, "mean_absolute_difference_in_changes_between_members_as_percent_of_their_mean_size": 9.4}, "one-shot HSE06 against r²SCAN+rVV10": {"on_each_member's_sign": {"agree": 4, "disagree": 0}, "on_each_pair's_order": {"agree": 5, "disagree": 0, "too_close_to_tell": 1}, "mean_difference": 0.594, "mean_absolute_difference_as_percent_of_the_mean_size": 16.1, "mean_absolute_difference_in_changes_between_members_as_percent_of_their_mean_size": 24.3}, "HSE06 against r²SCAN+rVV10": {"on_each_member's_sign": {"agree": 3, "disagree": 0}, "on_each_pair's_order": {"agree": 2, "disagree": 0, "too_close_to_tell": 1}, "mean_difference": 0.551, "mean_absolute_difference_as_percent_of_the_mean_size": 15.9, "mean_absolute_difference_in_changes_between_members_as_percent_of_their_mean_size": 24.5}}}, {"quantity": "the mean surface stress, in N/m", "methods_and_checks": ["Single points, in VASP unless another code is named, on r²SCAN+rVV10 structures that the learned potential PET-MAD searched, at 0 K with static nuclei. One-shot HSE06 is HSE06's energy and levels on r²SCAN+rVV10's orbitals, without self-consistency. It hasn't been checked against measurements. A search with twice the effort, from another seed, found a lower form, by over 0.02 J/m², in 3 of 34 films with an ending or moved ions that keep their phase. The largest gain was 0.09 J/m², or 8% of their mean surface energy. The records give the forms so found, but a film with no such start may have missed as much."], "members": [{"member": "4 layers", "note": "The bare film that its change counts from is only metastable, 0.19 J/m² over one that has left the phase, in r²SCAN+rVV10.", "r²SCAN+rVV10": 2.57}, {"member": "6 layers", "note": "The bare film that its change counts from is only metastable, 0.08 J/m² over one that has left the phase, in r²SCAN+rVV10.", "r²SCAN+rVV10": 2.99}, {"member": "8 layers", "note": "The bare film that its change counts from is only metastable, 0.27 J/m² over one that has left the phase, in r²SCAN+rVV10.", "r²SCAN+rVV10": 3.05}, {"member": "12 layers", "note": "The bare film that its change counts from is only metastable, 0.42 J/m² over one that has left the phase, in r²SCAN+rVV10.", "r²SCAN+rVV10": 3.08}]}, {"quantity": "the vacuum's level beside the polarisation's negative face, over that beside its positive one, in eV", "methods_and_checks": ["Single points, in VASP unless another code is named, on r²SCAN+rVV10 structures that the learned potential PET-MAD searched, at 0 K with static nuclei. One-shot HSE06 is HSE06's energy and levels on r²SCAN+rVV10's orbitals, without self-consistency. It hasn't been checked against measurements. A search with twice the effort, from another seed, found a lower form, by over 0.02 J/m², in 3 of 34 films with an ending or moved ions that keep their phase. The largest gain was 0.09 J/m², or 8% of their mean surface energy. The records give the forms so found, but a film with no such start may have missed as much. With hydrogen on the faces, the levels depend on which of several nearly tied arrangements is lowest. In 33 of our first 94 watered films with several forms, those within 0.1 eV of each other differed by over 0.5 eV in the vacuum's step, and by up to 1.9 eV, or 30% of an ionisation energy."], "members": [{"member": "4 layers", "note": "The bare film that its change counts from is only metastable, 0.19 J/m² over one that has left the phase, in r²SCAN+rVV10.", "r²SCAN+rVV10": 0.13, "r²SCAN": 0.13, "PBEsol": 0.13, "LDA": 0.15}, {"member": "6 layers", "note": "The bare film that its change counts from is only metastable, 0.08 J/m² over one that has left the phase, in r²SCAN+rVV10.", "r²SCAN+rVV10": -0.12, "r²SCAN": -0.12, "PBEsol": -0.1, "LDA": -0.07}, {"member": "8 layers", "note": "The bare film that its change counts from is only metastable, 0.27 J/m² over one that has left the phase, in r²SCAN+rVV10.", "r²SCAN+rVV10": -0.19, "r²SCAN": -0.2, "PBEsol": -0.17, "LDA": -0.13}, {"member": "12 layers", "note": "The bare film that its change counts from is only metastable, 0.42 J/m² over one that has left the phase, in r²SCAN+rVV10.", "r²SCAN+rVV10": -0.39, "r²SCAN": -0.4, "PBEsol": -0.34, "LDA": -0.29}], "agreement": {"margin": 0.05, "all methods": {"on_each_member's_sign": {"agree": 4, "disagree": 0}, "on_each_pair's_order": {"agree": 6, "disagree": 0}}, "r²SCAN against r²SCAN+rVV10": {"on_each_member's_sign": {"agree": 4, "disagree": 0}, "on_each_pair's_order": {"agree": 6, "disagree": 0}, "mean_difference": -0.005, "mean_absolute_difference_as_percent_of_the_mean_size": 2.4, "mean_absolute_difference_in_changes_between_members_as_percent_of_their_mean_size": 2.5}, "PBEsol against r²SCAN+rVV10": {"on_each_member's_sign": {"agree": 4, "disagree": 0}, "on_each_pair's_order": {"agree": 6, "disagree": 0}, "mean_difference": 0.0225, "mean_absolute_difference_as_percent_of_the_mean_size": 10.8, "mean_absolute_difference_in_changes_between_members_as_percent_of_their_mean_size": 9.2}, "LDA against r²SCAN+rVV10": {"on_each_member's_sign": {"agree": 4, "disagree": 0}, "on_each_pair's_order": {"agree": 6, "disagree": 0}, "mean_difference": 0.0575, "mean_absolute_difference_as_percent_of_the_mean_size": 27.7, "mean_absolute_difference_in_changes_between_members_as_percent_of_their_mean_size": 15.3}}}, {"quantity": "the polar shift in the film's middle, as a percentage of the crystal's", "methods_and_checks": ["Single points, in VASP unless another code is named, on r²SCAN+rVV10 structures that the learned potential PET-MAD searched, at 0 K with static nuclei. One-shot HSE06 is HSE06's energy and levels on r²SCAN+rVV10's orbitals, without self-consistency. It hasn't been checked against measurements. A search with twice the effort, from another seed, found a lower form, by over 0.02 J/m², in 3 of 34 films with an ending or moved ions that keep their phase. The largest gain was 0.09 J/m², or 8% of their mean surface energy. The records give the forms so found, but a film with no such start may have missed as much. With hydrogen on the faces, the levels depend on which of several nearly tied arrangements is lowest. In 33 of our first 94 watered films with several forms, those within 0.1 eV of each other differed by over 0.5 eV in the vacuum's step, and by up to 1.9 eV, or 30% of an ionisation energy."], "members": [{"member": "4 layers", "note": "The bare film that its change counts from is only metastable, 0.19 J/m² over one that has left the phase, in r²SCAN+rVV10.", "r²SCAN+rVV10": 123.0}, {"member": "6 layers", "note": "The bare film that its change counts from is only metastable, 0.08 J/m² over one that has left the phase, in r²SCAN+rVV10.", "r²SCAN+rVV10": 116.0}, {"member": "8 layers", "note": "The bare film that its change counts from is only metastable, 0.27 J/m² over one that has left the phase, in r²SCAN+rVV10.", "r²SCAN+rVV10": 112.0}, {"member": "12 layers", "note": "The bare film that its change counts from is only metastable, 0.42 J/m² over one that has left the phase, in r²SCAN+rVV10.", "r²SCAN+rVV10": 106.0}]}]}